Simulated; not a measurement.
{"formula": "Li3CuO3", "space_group": "P4_2/mnm", "property": "electronic permittivity and Born charges", "method": {"name": "HSE06 perturbation theory, with the ions held, on the structure from r²SCAN", "program": "dft", "known_error": "In our tests of HSE06 on 19 crystals without moments, the electronic permittivity was typically 2% from the measured one, and at worst 35% too low."}, "notes": ["The indices and the reflectance, at normal incidence, hold well below the gap and above the vibrations, and the polarisability is by Clausius and Mossotti's relation. A single permittivity is a mean over directions, and the single index and the reflectance follow from the mean electronic permittivity. The principal indices are listed lowest first, and the birefringence is their spread.", "Tensors have x along a and y in the plane of a and b, and a Born tensor is that of the atom at its site's listed position, with a row for each direction of the field. An element's sites are numbered in the structure's order.", "The structure's stability wasn't tested in HSE06.", "The remaining notes are on the crystal's structure and ground state.", "In our tests on oxides and fluorides of Cu or Ag that is beyond divalent, the gap in r²SCAN was typically 45 to 65% narrower than HSE06's, which may itself be too wide."], "structure": {"cell": {"a": 8.658, "c": 3.563}, "sites": [["Li", "4f", 0.167, 0.167, 0], ["Li", "8i", 0.1404, 0.603, 0], ["Cu", "4f", 0.3867, 0.3867, 0], ["O", "4g", 0.3985, 0.6015, 0], ["O", "8i", 0.1776, 0.3877, 0]], "relaxed_in": "r²SCAN", "starting_structure": "a calculated one from the Materials Project"}, "values": {"electronic_permittivity": 3.86, "refractive_index": 1.96, "principal_refractive_indices": [1.63, 2.112, 2.112], "birefringence": 0.482, "reflectance_below_the_gap": 0.106, "electronic_polarisability_Å3_per_formula_unit": 7.78, "electronic_permittivity_tensor": [[4.46, 0, 0], [0, 4.46, 0], [0, 0, 2.66]], "born_charges_e": [{"site": "Li1", "mean": 0.98, "tensor": [[0.97, 0.51, 0], [0.51, 0.97, 0], [0, 0, 1.01]]}, {"site": "Li2", "mean": 1.15, "tensor": [[1.42, -0.44, 0], [-0.14, 1.03, 0], [0, 0, 1.0]]}, {"site": "Cu", "mean": 1.44, "tensor": [[1.93, 0.55, 0], [0.55, 1.93, 0], [0, 0, 0.46]]}, {"site": "O1", "mean": -1.51, "tensor": [[-1.79, -0.09, 0], [-0.09, -1.79, 0], [0, 0, -0.94]]}, {"site": "O2", "mean": -1.61, "tensor": [[-2.27, 0.03, 0], [-0.41, -1.29, 0], [0, 0, -1.26]]}]}, "ground_state": {"method": "r²SCAN", "program": "dft", "energy_above_hull_meV_per_atom": 0, "magnetic_order": "none"}, "run_times": {"this_property": ["HSE06 single point (28 atoms, 16 k-points): 13 s on 16 vCPUs (AMD EPYC).", "HSE06 DFPT permittivity and Born charges with their ground state (28 atoms, 16 k-points, further k-points of its own for the field's response): 57 s on 16 vCPUs (AMD EPYC).", "Together these used 19 vCPU-minutes."]}}